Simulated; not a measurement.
{"formula": "CaLa2Fe3O9", "space_group": "Pnma", "property": "refractive index and optical absorption", "method": {"name": "r²SCAN+U by independent particles, moved to HSE06's gap, without excitons, local fields, phonons or spin–orbit coupling", "program": "dft", "known_error": "We have no test on magnets, and in our tests on 54 other crystals with direct gaps over 1.2 eV, it missed the refractive index measured below the gap by 3% on average."}, "notes": ["HSE06 can hold up moments and open a false gap in a compound that is really a metal, as many with one d electron or a mixed valence are.", "The onsets share the error of HSE06's gap. In our tests on 44 magnetic insulators of 3d metals, HSE06 missed the measured gap, mostly an edge of absorption, by 0.7 eV on average, and was usually too wide.", "Coordinates of k are in the reciprocal axes of the conventional cell.", "The remaining notes are on the crystal's structure and ground state.", "In our tests on oxides, the gap in r²SCAN with a U missed measured ones by 0.5 eV on average, and was about as often too wide as too narrow.", "r²SCAN+U can choose the wrong magnetic order, or give one to a crystal that really has none."], "caution": "Some of these results are doubtful; see the notes after them.", "structure": {"cell": {"a": 16.58, "b": 7.74, "c": 5.49}, "sites": [["Ca", "4c", 0.153, 0.25, 0.0056], ["La", "4c", 0.3224, 0.25, 0.49], ["La", "4c", 0.4927, 0.25, 0.0045], ["Fe", "4a", 0, 0, 0], ["Fe", "8d", 0.1692, 0.0018, 0.4949], ["O", "4c", 0.0025, 0.25, 0.9386], ["O", "4c", 0.1695, 0.25, 0.5774], ["O", "4c", 0.3432, 0.25, 0.9262], ["O", "8d", 0.0707, 0.0334, 0.2738], ["O", "8d", 0.0909, 0.5355, 0.7794], ["O", "8d", 0.2371, 0.0435, 0.206]], "relaxed_in": "r²SCAN+U (U = 2.5 eV on Fe)", "starting_structure": "a calculated one from the Materials Project"}, "values": {"refractive_index_at_long_wavelengths": 2.92, "electronic_permittivity": 8.51, "refractive_index_at_589_nm": 2.3, "refractive_index_at_589_nm_by_polarisation": {"along a": 2.93, "along b": 2.17, "along c": 1.63}, "birefringence_at_long_wavelengths": 0.156, "birefringence_at_589_nm": 1.307, "abbe_number": null, "onset_of_direct_absorption_at_1_per_μm_eV": 0.91, "onset_above_band_gap_eV": 0.11, "onset_of_direct_absorption_at_10_per_μm_eV": 1.25, "direct_absorption_at_589_nm_per_μm": 12, "efficiency_of_an_ideal_solar_cell_0.5_μm_thick_by_direct_absorption_percent": 24.2}, "ground_state": {"method": "r²SCAN+U", "program": "dft", "energy_above_hull_meV_per_atom": 3, "magnetic_order": "antiferromagnetic"}, "notes_on_the_results": {"notes": ["Every transition is moved up by 0.57 eV, which makes the least direct gap 0.87 eV, as in HSE06. The band gap in HSE06 is 0.80 eV, and without phonons nothing is absorbed between the two.", "The transition across r²SCAN+U's least direct gap, at the zone-boundary point k = (0.5, 0.5, 0), is weak: its Kane energy 2|p|²/m is 0.03 eV, as a mean over polarisations (0.00 along a, 0.08 along b and 0.00 along c). No transition at that point up to 3.0 eV higher has a mean Kane energy of 1 eV.", "Some polarisation reaches 1 per μm at 0.89 eV, and at 1.01 eV all of them do, a spread of 0.12 eV. By axis, it is first reached at 0.90 eV along a, 0.90 eV along b and 1.01 eV along c.", "Up to 8 eV, the mean ε₂, smoothed by 0.1 eV, has peaks of 9.9 at 1.6 eV, 6.8 at 4.7 eV and 3.1 at 7.1 eV.", "Light of 589 nm lies above the direct gap, so the index there is the real part of a complex one, which we haven't tested and which can change fast with the wavelength. The mean index rises by 0.3406 from 656 to 486 nm, for an Abbe number of 3.9, which doesn't count, since the crystal absorbs at or near those wavelengths.", "Sunlight (AM1.5G) offers 54.3 mA/cm² above the band gap of 0.80 eV, of which a film 500 nm thick on a mirror, with no reflection at its front, absorbs 50.7 by direct transitions. With only the radiative loss of a perfect absorber with that gap, a film's efficiency would be 24.2%. That is as uncertain as the absorption near the edge.", "The shift exceeds the gap that it corrects, so the strength of the absorption near the edge is uncertain. Where that absorption is strong, the index is uncertain too, even at long wavelengths. In a magnet one shift for all transitions is crude, and those within an ion's own shell, which colour many such crystals, are missing. Its magnetic order, with its orbitals, has less symmetry than the given structure, and so adds to any difference between polarisations. Domains, or warmth, would average that part out. r²SCAN+U misplaces the f levels of La, so the transitions from or to them are unreliable.", "The order of its spins splits polarisations that the given structure makes alike, so the spread of the onsets is unsure, and the birefringence may owe something to that order.", "The remaining notes are on the crystal's structure and ground state.", "In its magnetic order, a distortion shifts atoms by up to 0.06 Å, which is averaged out in the structure that is given."]}, "run_times": {"this_property": ["HSE06 single point with band energies, 3 runs (60 atoms, 8 k-points, bands at 5 k-points, spin-polarised): 2.6 to 5.0 min each on 32 vCPUs (Intel Xeon), summing to 10 min.", "PBEsol+U single point, 6 runs (60 atoms, 6 k-points, spin-polarised): 8 to 55 s each on 16 vCPUs, summing to 2.2 min.", "PBEsol+U search for the lowest filling of the orbitals (60 atoms, 6 k-points, spin-polarised, light settings): 86 s on 16 vCPUs (Intel Xeon).", "r²SCAN+U single point with independent-particle optics (60 atoms, 60 k-points, 30-point k-mesh for the optics, 604 bands, k·p interpolation between the k-points, spin-polarised): 9.3 min on 16 vCPUs (Intel Xeon).", "r²SCAN+U single point with independent-particle optics (60 atoms, 60 k-points, 1 k-point for the optics, 243 empty bands, spin-polarised): 12 min on 16 vCPUs (Intel Xeon).", "Together these used 12 vCPU-hours."]}}